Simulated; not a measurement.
{"formula": "Ti2V4Al3N3", "space_group": "C2/c", "property": "orbital make-up of the electronic states", "method": {"name": "r²SCAN, with Löwdin's projections of the states", "program": "our DFT code", "known_error": "In our tests on 61 crystals, our DFT code and VASP agreed within 0.05 eV on a centre and 1 point on a share nine times in ten, but another choice of orbitals often changes a share by 10 to 60% of itself, and typically moves a centre by 0.1 eV, or by 0.3 for an early metal's d and 0.7 for a metal's p."}, "notes": ["Our DFT code projects the states on free atoms' orbitals, made orthogonal by Löwdin's method, and our own script averages over energy, so counts and shares are approximate.", "A shell's centre is the mean energy of the middle 80% of its filled states, over all its element's atoms, and its marks are the means around their 10% and 90% points. Its count includes its share of the bonds, so a formally empty shell has one too.", "What a shell has below the lowest energy that is counted, as in the 2s bands of N, O and F, is left out, so its count can be short.", "Energies are from the Fermi level, and states are counted down to −12 eV. A shell may have gaps between its marks, so its centre is a mean and needn't be a level. Weight in a distant band can pull a mark far out, and the centre too.", "Densities of states are of both spins, and are converged to about 5%, except beside narrow peaks and in dips. Those at the Fermi level are averaged over about 0.1 eV, so beside a steep edge they take in its tail.", "The rest of the states lies in shells that aren't named, such as most elements' outer s, or in no orbital, as between the atoms. Most metals' empty p shells aren't projected on, so their neighbours' counts and shares take in part of that weight."], "caution": "The crystal's structure or ground state is in some doubt; see the notes after the results.", "values": {"filled_shells": {"Ti 3d": {"electrons_per_atom": 2.8, "centre_eV": -2.75, "lower_mark_eV": -6.5, "upper_mark_eV": -0.5}, "V 3d": {"electrons_per_atom": 3.8, "centre_eV": -2.45, "lower_mark_eV": -6.3, "upper_mark_eV": -0.4}, "Al 3p": {"electrons_per_atom": 2.3, "centre_eV": -3.47, "lower_mark_eV": -7.3, "upper_mark_eV": -1.4}, "N 2p": {"electrons_per_atom": 4.1, "centre_eV": -6.11, "lower_mark_eV": -7.5, "upper_mark_eV": -4.7}}, "states_at_the_fermi_level_per_eV_per_atom": 0.42, "mean_states_per_eV_per_atom_in_ranges_from_the_fermi_level": {"−1.5 to 0 eV": 0.48, "−0.3 to 0 eV": 0.47, "0 to 0.3 eV": 0.5, "0 to 1.5 eV": 0.74}, "shares_at_the_fermi_level_percent": {"V 3d": 68, "Ti 3d": 20, "Al 3p": 4, "N 2p": 3, "the rest": 4}, "states_at_the_fermi_level_per_eV_per_atom_of_its_element": {"Ti 3d": 0.51, "V 3d": 0.86, "Al 3p": 0.071, "N 2p": 0.055}}, "structure": {"cell": {"a": 8.686, "b": 5.016, "c": 13.591, "beta": 102.28}, "sites": [["Ti", "8f", 0.0531, 0.0825, 0.9093], ["V", "8f", 0.1118, 0.418, 0.0838], ["V", "8f", 0.2216, 0.4166, 0.4159], ["Al", "4e", 0, 0.5578, 0.25], ["Al", "8f", 0.1795, 0.0978, 0.2499], ["N", "4c", 0.25, 0.25, 0], ["N", "8f", 0.0826, 0.2497, 0.4998]], "relaxed_in": "r²SCAN", "starting_structure": "a calculated one from the Open Quantum Materials Database"}, "ground_state": {"method": "r²SCAN", "program": "our DFT code", "energy_above_hull_meV_per_atom": 29, "magnetic_order": "antiferromagnetic"}, "notes_on_the_results": {"notes": ["Within 1.5 eV of the Fermi level the density of states, per eV and atom and averaged over about 0.1 eV, is highest (1.11) at the upper end of that range. Within 1.5 eV of the Fermi level it is lowest (0.42) at the Fermi level.", "The remaining notes are on the crystal's structure and ground state.", "Only some starts reach its moments, and DFT often gives such a metal moments that the real one lacks, so this one's may not be real."]}, "run_times": {"this_property": ["Our DFT code, r²SCAN single point with density of states (48 atoms, 105 k-points, 520-point k-mesh for the density of states, spin-polarised): 6.0 min on 16 vCPUs (AMD EPYC)."]}}